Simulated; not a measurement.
{"formula": "CaCuP2O7", "space_group": "P-1", "property": "refractive index and optical absorption", "method": {"name": "r²SCAN by independent particles, moved to HSE06's gap, without excitons, local fields, phonons or spin–orbit coupling", "program": "dft", "known_error": "We have no test on magnets, and in our tests on 54 other crystals with direct gaps over 1.2 eV, it missed the refractive index measured below the gap by 3% on average."}, "notes": ["The onsets share the error of HSE06's gap. In our tests on nine magnetic oxides of copper, HSE06's gap was always wider than the measured one, by 1.4 eV on average.", "The remaining notes are on the crystal's structure and ground state.", "r²SCAN can choose the wrong magnetic order, or give one to a crystal that really has none."], "caution": "Some of these results are doubtful; see the notes after them.", "structure": {"cell": {"a": 6.209, "b": 6.375, "c": 7.057, "alpha": 68.24, "beta": 85.91, "gamma": 82.38}, "sites": [["Ca", "2i", 0.1528, 0.2259, 0.3589], ["Cu", "2i", 0.3386, 0.3968, 0.7448], ["P", "2i", 0.1589, 0.7359, 0.2363], ["P", "2i", 0.3692, 0.8633, 0.827], ["O", "2i", 0.0225, 0.4032, 0.769], ["O", "2i", 0.0904, 0.8883, 0.3533], ["O", "2i", 0.2163, 0.8946, 0.0113], ["O", "2i", 0.2593, 0.7152, 0.7453], ["O", "2i", 0.3651, 0.1095, 0.673], ["O", "2i", 0.3556, 0.5595, 0.3208], ["O", "2i", 0.407, 0.239, 0.0923]], "relaxed_in": "r²SCAN", "starting_structure": "a calculated one from the Alexandria database"}, "values": {"refractive_index_at_long_wavelengths": 1.67, "electronic_permittivity": 2.8, "refractive_index_at_589_nm": 1.69, "refractive_index_at_589_nm_by_polarisation": {"perpendicular to the ab plane": 1.62, "at 21° from a": 1.72, "at 13° from b": 1.74}, "birefringence_at_long_wavelengths": 0.106, "birefringence_at_589_nm": 0.123, "abbe_number": 44, "onset_of_direct_absorption_at_1_per_μm_eV": 4.21, "onset_above_band_gap_eV": 0.02, "onset_of_direct_absorption_at_10_per_μm_eV": 4.69, "direct_absorption_at_589_nm_per_μm": 0, "efficiency_of_an_ideal_solar_cell_0.5_μm_thick_by_direct_absorption_percent": 0.0}, "ground_state": {"method": "r²SCAN", "program": "dft", "energy_above_hull_meV_per_atom": 24, "magnetic_order": "antiferromagnetic"}, "notes_on_the_results": {"notes": ["Every transition is moved up by 2.67 eV, which makes the least direct gap 4.19 eV, as in HSE06. That is also its band gap.", "The transition across r²SCAN's least direct gap is forbidden or nearly so: its Kane energy 2|p|²/m is under 0.01 eV. No transition at that point up to 3.0 eV higher has a mean Kane energy of 1 eV.", "The polarisations' onsets lie close together: their spread, from where one reaches 1 per μm to where all do, is 0.07 eV.", "Up to 11 eV, the mean ε₂, smoothed by 0.1 eV, has 5 peaks, of which the lowest in energy and the most prominent are 1.4 at 4.8 eV, 1.0 at 5.2 eV, 0.59 at 6.1 eV and 0.69 at 6.8 eV.", "The shift exceeds the gap that it corrects, so the strength of the absorption near the edge is uncertain. Where that absorption is strong, the index is uncertain too, even at long wavelengths. In a magnet one shift for all transitions is crude, and those within an ion's own shell, which colour many such crystals, are missing. Local fields, which are strong in a molecule or a molecular ion, would lower the index most along its bonds, and can halve the birefringence.", "The remaining notes are on the crystal's structure and ground state.", "The crystal lies 24 meV per atom above another structure of this formula, a measured one (COD 1001428) in space group P2_1/c.", "Without a U, the gap in r²SCAN of a compound with moments on an open d shell can be several times too narrow."]}, "run_times": {"this_property": ["HSE06 single point with band energies (44 atoms, 18 k-points, bands at 8 k-points, spin-polarised): 1.7 min on 32 vCPUs (AMD EPYC).", "r²SCAN single point with independent-particle optics (44 atoms, 80 k-points, 299 bands, k·p interpolation between the k-points, spin-polarised): 4.2 min on 16 vCPUs (AMD EPYC).", "r²SCAN single point with independent-particle optics (44 atoms, 80 k-points, 1 k-point for the optics, 80 empty bands, spin-polarised): 2.9 min on 16 vCPUs (AMD EPYC).", "Together these used 2.8 vCPU-hours."]}}